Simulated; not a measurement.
{"formula": "YSc8", "space_group": "I4/mmm", "property": "Bader charges", "method": {"name": "r²SCAN, with Bader's analysis of the density", "program": "our DFT code", "known_error": "In our tests on over 100 crystals, our DFT code's and VASP's mean charges of an element differed by 0.01 e in the median, and by about 0.3 e at most, in perchlorates, where our DFT code's match a calculation with all the electrons."}, "notes": ["A Bader charge is not an oxidation state: in a salt it's usually smaller, and in an alloy it also counts how the atoms share the space.", "Our own script averages the atoms' charges, and gives any maximum of the density on a bond between two like atoms of a non-metal or metalloid to those atoms.", "Electrons between the atoms, as in an electride, count as an atom's unless the density has a maximum there.", "The remaining notes are on the crystal's structure and ground state.", "r²SCAN can give a metal moments that are too large, or that the real one lacks, and can choose the wrong order."], "caution": "Some of these results are doubtful; see the notes after them.", "structure": {"cell": {"a": 10.039, "c": 4.726}, "sites": [["Y", "2a", 0, 0, 0], ["Sc", "8h", 0.3283, 0.3283, 0], ["Sc", "8i", 0.3367, 0, 0]], "relaxed_in": "r²SCAN", "starting_structure": "a calculated one from the Alexandria database"}, "values": {"mean_charges_e": {"Y": 0.52, "Sc": null}, "mean_basin_volumes_Å3": {"Y": 25.9, "Sc": 25.1}, "electrons_outside_the_atoms_per_formula_unit": null}, "ground_state": {"method": "r²SCAN", "program": "our DFT code", "energy_above_hull_meV_per_atom": 85, "magnetic_order": "ferromagnetic"}, "notes_on_the_results": {"notes": ["The density has maxima away from the nuclei, whose 1.35 electrons per formula unit belong to no atom.", "Some are so faint that a small change of the density could remove them. Sc has +0.10 e with them and about −0.07 without, so its charge is not settled.", "The basins leave out 5% of the cell, where the density is under 0.001 electrons per bohr³ or belongs to no atom."]}, "run_times": {"this_property": ["Our DFT code, r²SCAN single point with Bader charges (9 atoms, 384 k-points, spin-polarised): 11 min on 4 vCPUs (AMD EPYC)."]}}